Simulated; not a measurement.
{"formula": "FeCoPd2", "space_group": "Cm", "property": "orbital make-up of the electronic states", "method": {"name": "r²SCAN, with Löwdin's projections of the states", "program": "our DFT code", "known_error": "In our tests on 61 crystals, our DFT code and VASP agreed within 0.05 eV on a centre and 1 point on a share nine times in ten, but another choice of orbitals often changes a share by 10 to 60% of itself, and typically moves a centre by 0.1 eV, or by 0.3 for an early metal's d and 0.7 for a metal's p."}, "notes": ["Our DFT code projects the states on free atoms' orbitals, made orthogonal by Löwdin's method, and our own script averages over energy, so counts and shares are approximate.", "A shell's centre is the mean energy of the middle 80% of its filled states, over all its element's atoms, and its marks are the means around their 10% and 90% points. Its count includes its share of the bonds, so a formally empty shell has one too.", "Energies are from the Fermi level, and states are counted down to −12 eV. A shell may have gaps between its marks, so its centre is a mean and needn't be a level. Weight in a distant band can pull a mark far out, and the centre too.", "Densities of states are of both spins, and are converged to about 5%, except beside narrow peaks and in dips. Those at the Fermi level are averaged over about 0.1 eV, so beside a steep edge they take in its tail.", "The rest of the states lies in shells that aren't named, such as most elements' outer s, or in no orbital, as between the atoms. Most metals' empty p shells aren't projected on, so their neighbours' counts and shares take in part of that weight.", "The remaining notes are on the crystal's structure and ground state.", "r²SCAN puts the magnetic metals Cr, Fe and Co too low in energy beside many of their compounds, so one that has been made can seem unstable, most of all where that element is among its competing phases.", "r²SCAN can give a metal moments that are too large, or that the real one lacks, and can choose the wrong order."], "values": {"filled_shells": {"Fe 3d": {"electrons_per_atom": 6.5, "centre_eV": -3.5, "lower_mark_eV": -5.4, "upper_mark_eV": -1.1}, "Co 3d": {"electrons_per_atom": 7.7, "centre_eV": -2.77, "lower_mark_eV": -4.9, "upper_mark_eV": -0.8}, "Pd 4d": {"electrons_per_atom": 9.3, "centre_eV": -3.33, "lower_mark_eV": -5.3, "upper_mark_eV": -1.4}}, "states_at_the_fermi_level_per_eV_per_atom": 0.5, "mean_states_per_eV_per_atom_in_ranges_from_the_fermi_level": {"−1.5 to 0 eV": 0.93, "−0.3 to 0 eV": 0.57, "0 to 0.3 eV": 0.5, "0 to 1.5 eV": 0.91}, "shares_at_the_fermi_level_percent": {"Co 3d": 38, "Pd 4d": 24, "Fe 3d": 15, "the rest": 23}, "states_at_the_fermi_level_per_eV_per_atom_of_its_element": {"Fe 3d": 0.3, "Co 3d": 0.75, "Pd 4d": 0.24}}, "structure": {"cell": {"a": 9.109, "b": 2.761, "c": 4.5, "beta": 108.5}, "sites": [["Fe", "2a", 0, 0, 0], ["Co", "2a", 0.2876, 0, 0.7162], ["Pd", "2a", 0.532, 0, 0.523], ["Pd", "2a", 0.7549, 0, 0.1961]], "relaxed_in": "r²SCAN", "starting_structure": "a calculated one from the Alexandria database"}, "ground_state": {"method": "r²SCAN", "program": "our DFT code", "energy_above_hull_meV_per_atom": 81, "magnetic_order": "ferromagnetic"}, "notes_on_the_results": {"notes": ["Within 1.5 eV of the Fermi level the density of states, per eV and atom and averaged over about 0.1 eV, is highest (1.81) at the lower end of that range. Within 1.5 eV of the Fermi level it is lowest (0.49) at +0.10 eV."]}, "run_times": {"this_property": ["Our DFT code, r²SCAN single point with density of states (4 atoms, 1,352 k-points, 9,375-point k-mesh for the density of states, spin-polarised): 82 s on 16 vCPUs (AMD EPYC)."]}}